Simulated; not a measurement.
{"formula": "C23H30O9", "space_group": "P1", "property": "relaxed structure and formation energy", "method": {"name": "r²SCAN+rVV10", "program": "dft", "known_error": "On molecular and organic crystals with hydrogen in our tests, none with a Hubbard U, it put 14 formation energies 0.1 eV per atom below their measured enthalpies, and made volumes 5% too small, on average. Its competing phases and elements may have used any of our builds. Put on one zero, their energies agreed within 0.13 meV per atom in nine of ten, but about one magnetic run in fifty ended in another state."}, "notes": ["The hull is built from a list of measured and predicted phases of these elements, in the same method. Most of those were relaxed by a learned potential and then loosely by DFT, which in a few left the potential's cell as it was.", "The formation energy leaves out zero-point energy, which matters with so much hydrogen.", "The cohesive energy is relative to free atoms, and not to free molecules.", "An organic compound can lie far above the hull and still keep, since its bonds change only over high barriers.", "The groups are judged by their atoms' distances, and leave out bonds to metals.", "A label such as C1 counts that element's sites, in the structure's order.", "The formation energy is relative to graphite, H₂ molecules and O₂ molecules.", "Our list of phases has no other structure of this formula, so none was compared.", "In a crystal of molecules, the gap in r²SCAN+rVV10 was typically 35 to 45% narrower than by G₀W₀ in our tests."], "caution": "Some of these results are doubtful; see the notes after them.", "values": {"formation_energy_eV_per_atom": -0.319, "energy_above_hull_meV_per_atom": 208, "cohesive_energy_eV_per_atom": 4.72, "band_gap_eV": 4.04, "gap_is_direct": false, "least_direct_gap_eV": 4.07, "density_g_per_cm3": 1.37, "volume_Å3_per_atom": 8.84, "magnetic_order": "none", "covalent_groups_of_non_metals_per_formula_unit": {"C23H30O9": 1}, "dimensions_of_bonding": 0, "is_polar": true, "nearest_neighbours_Å": {"C–H": 1.09, "C–O": 1.21, "C–C": 1.34}, "neighbours": {"C1, C2, C4, C6, C12, C14 and C21": "3 H at 1.09 to 1.10 Å and 1 C at 1.49 to 1.50 Å", "C3, C9 and C15": "3 C at 1.34 to 1.51 Å", "C5, C7 and C22": "1 H at 1.09 Å and 2 C at 1.34 to 1.49 Å (C–C–C 123 to 127°)", "C8, C10 and C23": "2 O at 1.21 to 1.35 Å (123 to 124° apart) and 1 C at 1.49 to 1.50 Å", "C11, C18, C19 and C20": "1 H at 1.09 to 1.10 Å, 1 O at 1.43 to 1.46 Å and 2 C at 1.46 to 1.52 Å", "C13": "2 H at 1.09 Å (109° apart), 1 O at 1.46 Å and 1 C at 1.49 Å (O–C–C 107°)", "C16": "2 O at 1.21 and 1.36 Å (123° apart) and 1 C at 1.49 Å", "C17": "1 O at 1.43 Å and 3 C (1 at 1.46, 1 at 1.50 and 1 at 1.52 Å)", "H1, H2, H3, H4, H5, H6, H7, H8, H9, H10, H11, H12, H13, H14, H15, H16, H17, H18, H19, H20, H21, H22, H23, H24, H25, H26, H27, H28, H29 and H30": "1 C at 1.09 to 1.10 Å", "O1, O2, O4 and O6": "1 C at 1.21 Å", "O3, O5, O7 and O9": "2 C at 1.35 to 1.46 Å (115 to 117° apart)", "O8": "2 C at 1.43 Å (61° apart)"}, "lowest_mixture_of_other_formulas": [{"formula": "H2O", "space_group": "R-3", "share_of_atoms": 0.435, "formation_energy_eV_per_atom": -1.067, "structure_is_from": "the Materials Project"}, {"formula": "C", "share_of_atoms": 0.323}, {"formula": "CH4", "space_group": "I-43m", "share_of_atoms": 0.242, "formation_energy_eV_per_atom": -0.258, "structure_is_from": "the Materials Project"}], "energy_above_that_mixture_meV_per_atom": 208}, "structure": {"cell": {"a": 8.073, "b": 8.246, "c": 9.524, "alpha": 68.88, "beta": 76, "gamma": 69.11}, "sites": [["C", "1a", 0, 0, 0], ["C", "1a", -0.0357, 0.8465, 0.7129], ["C", "1a", 0.0025, 0.3354, 0.1699], ["C", "1a", 0.124, 0.6295, 0.3057], ["C", "1a", 0.1614, 0.7598, 0.7056], ["C", "1a", 0.1994, 0.2695, 0.1235], ["C", "1a", 0.2411, 0.5919, 0.6939], ["C", "1a", 0.2495, 0.4762, 0.406], ["C", "1a", 0.4335, 0.502, 0.6712], ["C", "1a", 0.4962, 0.824, 0.9388], ["C", "1a", 0.4845, 0.4132, 0.547], ["C", "1a", 0.5116, 1.0127, 0.8728], ["C", "1a", 0.5059, 0.5613, 0.8848], ["C", "1a", 0.5181, 0.9383, 0.3994], ["C", "1a", 0.555, 0.4908, 0.7519], ["C", "1a", 0.6028, 0.0867, 0.3177], ["C", "1a", 0.6772, 0.3778, 0.478], ["C", "1a", 0.7271, 0.2899, 0.3517], ["C", "1a", 0.7509, 0.4039, 0.716], ["C", "1a", 0.809, 0.3695, 0.5642], ["C", "1a", 0.909, 0.5162, 0.0682], ["C", "1a", 0.9214, 0.2375, 0.2937], ["C", "1a", 0.9666, 0.1735, 0.8718], ["H", "1a", 0.0014, 0.1076, 0.3609], ["H", "1a", -0.0186, 0.6138, 0.0486], ["H", "1a", 0.0478, 1.0217, 0.0875], ["H", "1a", 0.1069, 0.8949, 0.9594], ["H", "1a", 0.0192, 0.5845, 0.2927], ["H", "1a", 0.0658, 0.741, 0.356], ["H", "1a", 0.1575, 0.5163, 0.6885], ["H", "1a", 0.2005, 0.6808, 0.1973], ["H", "1a", 0.2276, 0.2878, 0.0015], ["H", "1a", 0.2428, 0.8414, 0.7039], ["H", "1a", 0.2584, 0.1268, 0.184], ["H", "1a", 0.2683, 0.3487, 0.1458], ["H", "1a", 0.3662, 0.5757, 0.9326], ["H", "1a", 0.3786, 0.1044, 0.8465], ["H", "1a", 0.3798, 1.0037, 0.4395], ["H", "1a", 0.4501, 0.2855, 0.5893], ["H", "1a", 0.5506, 0.0505, 0.9556], ["H", "1a", 0.5187, 0.8666, 0.3231], ["H", "1a", 0.5896, 0.4725, 0.9741], ["H", "1a", 0.6041, 1.0272, 0.7681], ["H", "1a", 0.5828, 0.8434, 0.4981], ["H", "1a", 0.6486, 0.3849, 0.2604], ["H", "1a", 0.8265, 0.4877, 0.7223], ["H", "1a", 0.7709, 0.5736, 0.1122], ["H", "1a", 0.9141, 0.5045, -0.0439], ["H", "1a", 0.8803, 0.957, 0.0476], ["H", "1a", 0.8972, 0.7609, 0.6982], ["H", "1a", 0.9312, 0.978, 0.6248], ["H", "1a", 0.9051, 0.8743, 0.821], ["H", "1a", 0.9483, 0.2918, 0.5435], ["O", "1a", 0.0758, 0.255, 0.8076], ["O", "1a", 0.2414, 0.3218, 0.463], ["O", "1a", 0.3765, 0.5336, 0.4273], ["O", "1a", 0.4498, 0.7534, 0.0714], ["O", "1a", 0.5337, 0.7404, 0.8317], ["O", "1a", 0.6127, 0.1648, 0.1827], ["O", "1a", 0.6646, 0.1303, 0.4155], ["O", "1a", 0.7481, 0.5269, 0.4398], ["O", "1a", 0.8001, 0.2305, 0.8348]], "relaxed_in": "r²SCAN+rVV10", "before_relaxation": {"source": "a measured one from the Crystallography Open Database", "space_group": "P1", "cell": {"a": 8.374, "b": 8.597, "c": 10.291, "alpha": 67.4, "beta": 75.08, "gamma": 67.33}, "sites": [["C", "1a", 0, 0, 0], ["C", "1a", 0.001, 0.8091, 0.7056], ["C", "1a", 0.0357, 0.3237, 0.1953], ["C", "1a", 0.178, 0.6326, 0.3218], ["C", "1a", 0.1984, 0.7328, 0.6857], ["C", "1a", 0.2278, 0.2512, 0.1514], ["C", "1a", 0.2841, 0.5664, 0.7018], ["C", "1a", 0.2912, 0.4811, 0.4241], ["C", "1a", 0.4754, 0.4865, 0.6708], ["C", "1a", 0.5165, 0.7964, 0.9183], ["C", "1a", 0.5289, 0.4075, 0.5521], ["C", "1a", 0.5357, 0.977, 0.8565], ["C", "1a", 0.5409, 0.5382, 0.8708], ["C", "1a", 0.5874, 0.939, 0.4159], ["C", "1a", 0.5925, 0.475, 0.7448], ["C", "1a", 0.65, 0.0954, 0.3395], ["C", "1a", 0.7157, 0.373, 0.4869], ["C", "1a", 0.7683, 0.292, 0.3676], ["C", "1a", 0.7866, 0.3897, 0.7108], ["C", "1a", 0.8434, 0.3603, 0.5687], ["C", "1a", 0.9425, 0.4995, 0.0965], ["C", "1a", 0.9586, 0.2369, 0.3145], ["C", "1a", 0.9752, 0.1708, 0.8837], ["H", "1a", 0.021, 0.1033, 0.3856], ["H", "1a", 0.0264, 0.5518, 0.0303], ["H", "1a", 0.063, 0.9971, 0.0672], ["H", "1a", 0.0649, 0.9039, 0.9622], ["H", "1a", 0.0815, 0.6015, 0.3172], ["H", "1a", 0.1349, 0.7353, 0.3527], ["H", "1a", 0.2095, 0.4986, 0.7134], ["H", "1a", 0.2445, 0.6586, 0.2296], ["H", "1a", 0.247, 0.246, 0.0568], ["H", "1a", 0.2693, 0.8291, 0.6561], ["H", "1a", 0.2739, 0.1338, 0.2154], ["H", "1a", 0.2853, 0.3273, 0.1537], ["H", "1a", 0.4191, 0.5738, 0.9157], ["H", "1a", 0.4285, 0.0629, 0.8231], ["H", "1a", 0.4748, 0.9753, 0.4687], ["H", "1a", 0.4907, 0.296, 0.5829], ["H", "1a", 0.5627, 0.006, 0.9279], ["H", "1a", 0.5788, 0.8913, 0.3485], ["H", "1a", 0.6087, 0.4587, 0.9513], ["H", "1a", 0.6282, 0.9785, 0.7787], ["H", "1a", 0.6683, 0.8496, 0.4798], ["H", "1a", 0.6911, 0.3889, 0.2876], ["H", "1a", 0.8527, 0.4613, 0.7164], ["H", "1a", 0.8686, 0.5772, 0.1501], ["H", "1a", 0.8727, 0.4821, 0.0457], ["H", "1a", 0.8882, 0.9878, 0.0464], ["H", "1a", 0.952, 0.7139, 0.7432], ["H", "1a", 0.9612, 0.8859, 0.6157], ["H", "1a", 0.9647, 0.8758, 0.7704], ["H", "1a", 0.9843, 0.2901, 0.5526], ["O", "1a", 0.0659, 0.2605, 0.8459], ["O", "1a", 0.2711, 0.3397, 0.4906], ["O", "1a", 0.4222, 0.5284, 0.4388], ["O", "1a", 0.4603, 0.7333, 0.0372], ["O", "1a", 0.5659, 0.7116, 0.8238], ["O", "1a", 0.6461, 0.1787, 0.2163], ["O", "1a", 0.7099, 0.1358, 0.4281], ["O", "1a", 0.7826, 0.5183, 0.4518], ["O", "1a", 0.8345, 0.217, 0.82]]}}, "measured": ["The calculation began from the structure of COD 7213440 (Edwards et al., Journal of the Chemical Society, Perkin Transactions 1, 2001, doi:10.1039/b008195g)."], "notes_on_the_results": {"notes": ["DFT reaches this structure both by itself and after a learned potential has taken the relaxation's first steps. No distortion of lower symmetry was looked for, except any that an order of spins or orbitals brings, so the crystal may be unstable against one.", "The crystal's relaxation moved far from the starting structure.", "Its volume ends 12% smaller and its cell's c ends 7% shorter than in the measured structure from which it began. The calculation leaves out thermal and zero-point expansion.", "The strongest bonds, judged by their lengths, form separate C₂₃H₃₀O₉ groups, and the shortest contact between those is H–O at 2.24 Å. Between atoms other than H it is O–O at 3.16 Å.", "No moments survive from a start with parallel spins.", "The band gap is indirect, from Γ to the zone-boundary point k = (0.5, 0.5, 0). The least direct gap lies at a point near k = (0.4, 0.27, 0.27). Here k is in the reciprocal axes of the conventional cell."]}, "run_times": {"relaxation_and_ground_state": ["The learned potential PET-MAD, first guess at the structure, which DFT may not use (62 atoms): 70 s on 4 vCPUs (AMD EPYC).", "r²SCAN+rVV10 single point, 2 runs (62 atoms, 18 k-points, spin-polarised): 18 to 19 s each on 16 vCPUs (AMD EPYC).", "r²SCAN+rVV10 relaxation, 5 runs (62 atoms): from 13 s (12 k-points, 2 steps) to 56 s (18 k-points, 15 steps) on 16 vCPUs, summing to 2.7 min.", "r²SCAN+rVV10 single point with band energies, 2 runs (62 atoms, 3×3×3 k-mesh): 28 s (bands at 52 k-points) and 42 s (bands at 97 k-points) on 16 vCPUs (AMD EPYC).", "Together these used 77 vCPU-minutes."]}}